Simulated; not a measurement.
{"material": "4 layers of BN, stacked as Ab Ca Ac Cb", "series": ["4 layers of BN: the stacking changes"], "method": "Plane-wave PAW DFT in VASP, with static nuclei and a dipole correction, for a free-standing stack. It's relaxed in r²SCAN+rVV10 at 550 eV and 15×15 k-points, and again in each of rev-vdW-DF2, optB86b-vdW and LDA, on that method's own lattice. The lattice is the lone layer's. HSE06-D3(BJ) gives single points on the r²SCAN+rVV10 structures, at 450 eV and 12×12 k-points. Levels are generalised Kohn–Sham ones, on the mesh and the lines of symmetry, or for HSE06 on its mesh and at the main method's edges and valleys. Spin–orbit coupling is left out unless it's named, and starts with spin were tried in r²SCAN+rVV10. Each layer's type of structure is assumed, and it may never have been made in that form. The stacking is chosen, and keeps its threefold symmetry. It needn't be the lowest. The FFT grids are set by hand, so that compared runs share them, and VASP warns wherever one is under its accurate size.", "definitions": "A stacking's letters are its planes' sites from the bottom, with capitals for the anions and a space between layers. Two layers are parallel if the sites run the same way from the first plane of each to its second. The binding energy is against the layers alone on the same lattice, per area of one interface, and a spacing is between the facing planes of atoms. The potential's step is the electrostatic potential in the vacuum above less that below, and so is positive where the dipole points up. An electron's vacuum level is that much higher below than above. The polarisation is the dipole per area, which is ε₀ times the step. The moved electrons are those that cross the middle of a gap as the layers are put together.", "known_errors": ["Against measurements, r²SCAN+rVV10's mean absolute error, as a share of their mean, is 16% for the steps of BN's and four dichalcogenides' parallel stacks of 2 to 6 layers (chiefly Wang et al., arXiv:2108.07659, and Cao et al., arXiv:2407.20303; 14 values, mostly too low; 18% in changes between like cases, with 13 of 16 the right way; mark met); 0.3% for hexagonal layers' lattice constants, against their bulk crystals' (11 values, mostly too high; 2.2% in changes between like cases, with 53 of 53 the right way; mark met); 1.6% for the distances between layers' middles, against their bulk crystals' (13 values, mostly too high; 3.4% in changes between like cases, with 67 of 67 the right way; mark met). The marks are our own, and were set beforehand.", "r²SCAN+rVV10's steps are 10% off measured ones in bilayers and 20% in thicker stacks, for BN and dichalcogenides. It puts MoS₂'s above those of WS₂, MoSe₂ and WSe₂, where the one study of all four puts it lowest.", "The LDA has no long-range dispersion. Its binding energies in an early sample of bilayers differ from r²SCAN+rVV10's by 34% (144 cases, mostly below, and 50% at worst).", "Band edges and gaps weren't checked against measurements. These methods' gaps, HSE06's included, are usually under a free layer's quasiparticle gap."], "layers": [{"layer": "BN", "structure": "a flat honeycomb", "r²SCAN+rVV10": {"own_lattice_constant_A": 2.498, "strain_percent": 0.0, "size_of_its_own_step_V": 0.0}}], "each_layer_against_the_one_below": ["parallel", "antiparallel", "parallel"], "lattice_constant_A": {"r²SCAN+rVV10": 2.498, "rev-vdW-DF2": 2.509, "optB86b-vdW": 2.51, "LDA": 2.489}, "binding_energy_meV_per_A2": {"r²SCAN+rVV10": 21.2, "LDA": 10.24}, "spacings_from_the_bottom_A": {"r²SCAN+rVV10": [3.275, 3.273, 3.275], "rev-vdW-DF2": [3.269, 3.273, 3.269], "optB86b-vdW": [3.255, 3.26, 3.255], "LDA": [3.224, 3.248, 3.224]}, "potential's_step_mV": {"r²SCAN+rVV10": 0.0, "rev-vdW-DF2": 0.0, "optB86b-vdW": 0.0, "LDA": 0.0, "HSE06-D3(BJ)": 0.0}, "methods_agree_on_its_sign": "too small to tell", "polarisation_pC_per_m": {"r²SCAN+rVV10": 0.0, "rev-vdW-DF2": 0.0, "optB86b-vdW": 0.0, "LDA": 0.0, "HSE06-D3(BJ)": 0.0}, "rise_of_the_mean_potential_at_the_atoms_from_each_layer_to_the_next_mV": {"r²SCAN+rVV10": [-91.3, 0.0, 91.3], "rev-vdW-DF2": [-105.1, 0.0, 105.1], "rev-vdW-DF2 with spin–orbit coupling": [-105.1, 0.0, 105.1], "optB86b-vdW": [-114.7, 0.0, 114.7], "LDA": [-129.0, 0.0, 129.0], "HSE06": [-88.5, -0.1, 88.7]}, "electrons_moved_up_across_each_gap_1e12_per_cm2": {"r²SCAN+rVV10": [2.96, 0.0, -2.96]}, "gap_eV": {"r²SCAN+rVV10": 4.939, "rev-vdW-DF2": 4.309, "rev-vdW-DF2 with spin–orbit coupling": 4.309, "optB86b-vdW": 4.322, "LDA": 4.18, "HSE06": 5.668}, "valence_and_conduction_edges_against_the_vacuum_above_eV": {"r²SCAN+rVV10": [-5.99, -1.052], "rev-vdW-DF2": [-5.922, -1.613], "rev-vdW-DF2 with spin–orbit coupling": [-5.922, -1.613], "optB86b-vdW": [-5.884, -1.562], "LDA": [-5.999, -1.819], "HSE06": [-6.529, -0.861]}, "their_places": {"r²SCAN+rVV10": ["0.93 of the way from Γ to K, with 5%, 45%, 45% and 5% on the layers from the bottom", "M, with 14%, 36%, 36% and 14% on the layers from the bottom"], "rev-vdW-DF2 with spin–orbit coupling": ["0.93 of the way from Γ to K, with 5%, 45%, 45% and 5% on the layers from the bottom", "M, with 15%, 35%, 35% and 15% on the layers from the bottom"], "HSE06": ["0.93 of the way from Γ to K, with 6%, 44%, 44% and 6% on the layers from the bottom", "M, with 14%, 36%, 36% and 14% on the layers from the bottom"]}, "r²SCAN+rVV10_structure": {"cell_A": [[2.1632, -1.2489, 0.0], [2.1632, 1.2489, 0.0], [0.0, 0.0, 24.0]], "fractional_positions": {"N": "0.0000 0.0000 0.2953; 0.6667 0.6667 0.4318; 0.0000 0.0000 0.5682; 0.6667 0.6667 0.7047", "B": "0.3333 0.3333 0.2954; 0.0000 0.0000 0.4318; 0.6667 0.6667 0.5682; 0.3333 0.3333 0.7046"}}, "run_times": ["r²SCAN+rVV10 relaxation in VASP, 3 runs (2 atoms): 38 to 69 s each on 8 vCPUs (AMD EPYC).", "r²SCAN+rVV10 relaxation in VASP (8 atoms): 372 s on 16 vCPUs (AMD EPYC).", "r²SCAN+rVV10 single point and bands in VASP (8 atoms): 109 s on 32 vCPUs (AMD EPYC).", "rev-vdW-DF2 relaxation in VASP, 3 runs (2 to 8 atoms): 31 to 333 s each on 8 vCPUs (AMD EPYC).", "rev-vdW-DF2 single point and bands in VASP (8 atoms): 155 s on 16 vCPUs (Intel Xeon).", "rev-vdW-DF2 single point and bands with spin–orbit coupling in VASP (8 atoms): 222 s on 32 vCPUs (AMD EPYC).", "optB86b-vdW relaxation in VASP, 3 runs (2 to 8 atoms): 43 to 343 s each on 8 vCPUs (AMD EPYC, Intel Xeon).", "optB86b-vdW single point and bands in VASP (8 atoms): 121 s on 16 vCPUs (AMD EPYC).", "LDA relaxation in VASP, 3 runs (2 to 8 atoms): 16 to 162 s each on 8 vCPUs (AMD EPYC).", "LDA single point and bands in VASP (8 atoms): 35 s on 16 vCPUs (Intel Xeon).", "r²SCAN+rVV10 single points with spin in VASP (8 atoms): 640 s on 16 vCPUs (AMD EPYC).", "r²SCAN+rVV10 single points of the layers, together and alone, in VASP (8 atoms): 507 s on 16 vCPUs (AMD EPYC).", "HSE06-D3(BJ) single point in VASP (8 atoms): 292 s on 32 vCPUs (AMD EPYC)."]}